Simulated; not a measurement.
{"formula": "Na2In2GeSe6", "space_group": "Cc", "property": "relaxed structure and ground state", "method": {"name": "r²SCAN+D4", "program": "dft", "in_general": "The crystal is relaxed with density functional theory in a plane-wave PAW code, using r²SCAN+D4, with spin. That is r²SCAN, a meta-GGA functional, with the D4 correction for dispersion forces. DFT starts from a learned potential's guess (PET-MAD or PET-OMat) where that lies near the starting structure, and from the starting structure too where the guess goes far. A few collinear magnetic orders are tried wherever a moment survives, and the relaxation keeps the starting symmetry unless such an order lowers it. All this is at 0 K, for perfectly ordered crystals, without zero-point energy, spin–orbit coupling or a Hubbard U. D4 adds an attraction between pairs of atoms, whose strength goes by their elements, their numbers of neighbours and their estimated charges, and a term for triples. For many elements the pairs' strength can change abruptly with the number of neighbours, which put steps of up to 40 meV per atom in the energies of their measured crystals as we scaled the cells. Such steps turned up with Be, Na, Mg, K, Ca, Cr, Mn, Fe, Co, Ni, Rb, Sr, Tc, Ru, Pd, In, Sn, Cs, Ba, Eu, Re, Os, Tl and Pb, though seldom with some of them. Smaller ones, of up to about 7 meV per atom, also turned up with some of the other elements, most often Mo and W."}, "notes": ["The dispersion term of r²SCAN+D4 can change abruptly with an atom's number of neighbours. As we scaled measured crystals' cells, this put steps of up to 18 meV per atom in the energies of some with Na, and of up to 8 meV per atom in the energies of some with In. We didn't check this crystal or its elements' references for such a step. One could make its cell and energy wrong."], "values": {"volume_Å3_per_atom": 28.7, "density_g_per_cm3": 4.32, "formation_energy_eV_per_atom": -0.841, "band_gap_eV": 1.84, "least_direct_gap_eV": 1.84, "magnetic_order": "none"}, "structure": {"cell": {"a": 12.83, "b": 8.092, "c": 12.846, "beta": 108.74}, "sites": [["Na", "4a", 0, 0.0773, 0], ["Na", "4a", 0.216, 0.3125, 0.663], ["In", "4a", 0.0311, 0.4218, 0.3093], ["In", "4a", 0.3483, 0.0661, 0.0049], ["Ge", "4a", 0.2861, 0.2244, 0.2524], ["Se", "4a", 0.0149, 0.2758, 0.4816], ["Se", "4a", 0.2087, 0.0083, 0.8075], ["Se", "4a", 0.2116, 0.2585, 0.0614], ["Se", "4a", 0.243, 0.4586, 0.3414], ["Se", "4a", 0.4103, 0.199, 0.6229], ["Se", "4a", 0.4789, 0.2358, 0.2979]], "relaxed_in": "r²SCAN+D4", "starting_structure": "a measured one from the Crystallography Open Database", "before_relaxation": {"space_group": "Cc", "cell": {"a": 12.707, "b": 8.116, "c": 12.76, "beta": 108.7}, "sites": [["Na", "4a", 0, 0.0736, 0], ["Na", "4a", 0.2173, 0.317, 0.6601], ["In", "4a", 0.0325, 0.4233, 0.3082], ["In", "4a", 0.3487, 0.0663, 0.0032], ["Ge", "4a", 0.2877, 0.2244, 0.2525], ["Se", "4a", 0.0147, 0.2762, 0.4789], ["Se", "4a", 0.208, 0.006, 0.8069], ["Se", "4a", 0.2128, 0.2582, 0.0606], ["Se", "4a", 0.2452, 0.4588, 0.341], ["Se", "4a", 0.4122, 0.1953, 0.6214], ["Se", "4a", 0.4817, 0.2344, 0.2987]]}}, "measured": ["Measured at an unlisted temperature: a = 12.707 Å, b = 8.116 Å, c = 12.760 Å and β = 108.70° (Zhou et al., Dalton Transactions, 2016; COD 7038848). The relaxed volume is 1.3% larger. In the measured cell, the relaxed fractional coordinates put every atom within 0.05 Å of its measured place."], "notes_on_the_results": {"notes": ["Relaxed Na₂In₂GeSe₆: space group Cc, 22 atoms in the primitive cell, 28.70 Å³ per atom, 4.32 g/cm³", "Neighbours: Na1 has 5 Se at 2.88 to 3.29 Å [distorted NaSe₅ trigonal bipyramid]. Na2 has 5 Se (4 at 2.85 to 3.10 and 1 at 3.70 Å) [1 more Se at 3.97 Å]. In1 and In2 have 4 Se at 2.58 to 2.63 Å [InSe₄ tetrahedron, angles 94 to 118°]. Ge has 4 Se (1 at 2.34, 2 at 2.35 and 1 at 2.37 Å) [GeSe₄ tetrahedron, angles 104 to 118°]. Se1 and Se5 have 2 In at 2.58 to 2.60 Å and 2 Na at 2.85 to 2.88 Å. Se2 and Se6 have 1 Ge at 2.34 to 2.35 Å, 1 In at 2.62 to 2.63 Å (Ge–Se–In 102°) and 1 Na at 2.94 to 3.10 Å. Se3 has 1 Ge at 2.35 Å, 1 In at 2.62 Å (Ge–Se–In 98°) and 2 Na at 2.96 and 3.70 Å. Se4 has 1 Ge at 2.37 Å, 1 In at 2.63 Å and 2 Na at 2.88 and 3.29 Å. The shortest In–Ge distance is 3.74 Å, Na–Ge 3.82 Å and In–In 3.95 Å.", "DFT ends in this structure both from the starting structure and from a learned potential's guess.", "Formation energy: −0.841 eV per atom, from bcc Na (space group Im-3m), fcc In (space group Fm-3m, not its usual form), Ge (space group Fd-3m) and trigonal Se (space group P3_121).", "Magnetism: no moments survive from a start with parallel spins.", "Band gap (r²SCAN+D4): 1.84 eV, direct, at Γ. The valence bands are as high at a point near k = (0, 0.17, 0), to within 0.01 eV. Here k is in the reciprocal axes of the conventional cell."]}, "run_times": {"this_calculation": ["The learned potential PET-MAD, first guess at the structure, which DFT may not use (22 atoms): 12 s on 4 vCPUs (AMD EPYC).", "r²SCAN+D4 single point, 3 runs (22 atoms): from 16 s (64 k-points) to 31 s (18 k-points, spin-polarised) on 16 vCPUs (AMD EPYC), summing to 69 s.", "r²SCAN+D4 relaxation, 2 runs (22 atoms): 22 s (18 k-points, 8 steps) and 40 s (15 k-points, 7 steps) on 16 vCPUs.", "r²SCAN+D4 single point with band energies, 3 runs (22 atoms, 18 k-points): from 10 s (bands at 9 k-points) to 34 s (bands at 50 k-points) on 16 vCPUs (AMD EPYC), summing to 56 s.", "Together these used 51 vCPU-minutes."]}}